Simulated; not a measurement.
{"formula": "Cu(IO3)2", "space_group": "P2_1", "property": "magnetic ordering temperature, exchange couplings and magnons", "method": {"name": "r²SCAN fit to collinear orders' energies, with a classical Monte Carlo", "program": "The DFT code and UppASD 6.0.2", "known_error": "Our tests had too few crystals with such spins to give its error."}, "notes": ["The couplings are from the energies of collinear orders, with the relaxed crystal held. 21 runs were made, in cells of up to 36 atoms. The k-meshes have 18 to 36 points.", "The magnons are from linear spin-wave theory without anisotropy.", "This fit gave KCuF₃ five times its measured temperature, so with spins on Cu its temperatures may be far too high.", "The Curie–Weiss temperature is much rougher than an ordering temperature, and can have the wrong sign where couplings compete.", "A coupling's neighbours are the number of such pairs that an atom of its first site has, on average.", "With the same couplings, quantum spins S would have mean-field and Curie–Weiss temperatures (S + 1)/S times as large as these classical ones.", "The values leave out spin–orbit coupling.", "The remaining notes are on the crystal's structure and ground state.", "r²SCAN can choose the wrong magnetic order, or give one to a crystal that really has none."], "caution": "Some of these results are doubtful; see the notes after them.", "structure": {"cell": {"a": 5.598, "b": 5.124, "c": 9.278, "beta": 96.77}, "sites": [["Cu", "2a", 0.2193, 0, 0.2457], ["I", "2a", 0.2573, 0.0842, 0.9018], ["I", "2a", 0.2663, 0.5948, 0.5676], ["O", "2a", 0.0212, 0.7888, 0.6203], ["O", "2a", 0.0893, 0.3176, 0.7761], ["O", "2a", 0.1407, 0.1984, 0.067], ["O", "2a", 0.3477, 0.8019, 0.4189], ["O", "2a", 0.4574, 0.7519, 0.0869], ["O", "2a", 0.4991, 0.725, 0.7052]], "relaxed_in": "r²SCAN", "starting_structure": "a calculated one from the Materials Project"}, "values": {"neel_temperature_K": 8.6, "mean_field_temperature_K": 12, "curie_weiss_temperature_K": 1.8, "model_keeps_the_order": true, "magnon_bandwidth_meV": 11, "fastest_magnon_speed_km_per_s": 2.8, "slowest_magnon_speed_km_per_s": 1.4, "mean_spins_with_what_they_induce_μB": {"Cu": 1.0}, "chief_couplings": [{"pair": "Cu–Cu", "distance_Å": 5.54, "neighbours": 2, "spins": "parallel", "J_meV": 0.76}, {"pair": "Cu–Cu", "distance_Å": 5.6, "neighbours": 2, "spins": "parallel", "J_meV": 0.23}, {"pair": "Cu–Cu", "distance_Å": 5.93, "neighbours": 2, "spins": "opposed", "J_meV": -0.38}, {"pair": "Cu–Cu", "distance_Å": 6.13, "neighbours": 2, "spins": "opposed", "J_meV": -0.29}, {"pair": "Cu–Cu", "distance_Å": 6.37, "neighbours": 2, "spins": "parallel", "J_meV": -0.09}]}, "measured": ["The measured magnetic order is antiferromagnetic, at 1.6 K, by neutron diffraction, on a powder (Oyeka et al., arXiv:2108.04290, 2021).", "The measured Néel temperature is 8 K, by magnetic susceptibility, on a powder (Oyeka et al., arXiv:2108.04290, 2021).", "The measured Weiss temperature is −2.5 K, fitted from 8 to 300 K, by magnetic susceptibility, on a powder (Oyeka et al., arXiv:2108.04290, 2021).", "A real order can be non-collinear, or repeat over a longer distance than any of the few arrangements that are calculated.", "A measured Weiss temperature is the intercept of a fit, and depends on the range that is fitted and on the crystal field as well as on the exchange.", "Measured: Curie-Weiss temperature -2.5 K (fitted from 8 to 300 K, by magnetic susceptibility, on a powder)."], "ground_state": {"method": "r²SCAN", "program": "dft", "energy_above_hull_meV_per_atom": 0, "magnetic_order": "antiferromagnetic"}, "notes_on_the_results": {"notes": ["They are fitted to E = −Σ J e·e over pairs of unit vectors, so a positive J favours parallel spins. There are 7 couplings, out to 7.6 Å, which take in those of longer bonds. Of the couplings, 2 are too small to tell from none, and taken as none. The fit misses the energies by 0.12 meV per spin, where those energies span 2.9 meV per spin. So large a misfit could hide weak couplings that matter, so the results are rough.", "All of one atom's couplings add up to: Cu +3.12 meV. In such a sum each counts as positive where it favours this order. In the model, parallel spins lie 1.3 meV per spin above this order, with the structure held.", "In the model this order is stable against every small turn, so no spiral, canting or other order lies lower.", "The remaining notes are on the crystal's structure and ground state.", "Without a U, the gap in r²SCAN of a compound with moments on an open d shell can be several times too narrow."]}, "run_times": {"this_property": ["r²SCAN single point, 20 runs (spin-polarised): from 14 s (18 atoms, 36 k-points) to 33 s (36 atoms, 20 k-points) on 16 vCPUs (AMD EPYC), summing to 7.0 min.", "r²SCAN single point (18 atoms, 36 k-points, spin-polarised): 29 s on 4 vCPUs (AMD EPYC).", "UppASD, classical Heisenberg Monte Carlo temperature scan with the model's ground state and spin waves (4 spins and 20 couplings per cell, supercells of some thousands of spins): 15 s on 16 vCPUs (Intel Xeon).", "Together these used 2.0 vCPU-hours."]}}